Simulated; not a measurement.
{"formula": "Ca3Mg3Zn8", "space_group": "Immm", "property": "plasma frequency and Fermi velocity", "method": {"name": "r²SCAN", "program": "The DFT code and BoltzTraP2 26.3.1", "known_error": "In our tests on 28 metals, its plasma frequencies missed the measured ones by 13% in the median and were mostly too high, most of all in the magnets Fe and FeSn, at 1.7 and 2.6 times the measured."}, "notes": ["BoltzTraP2 interpolated the bands from 2349 irreducible k-points. The sums over the Fermi surface are at 300 K, without spin–orbit coupling. The plasma frequency is Drude's, unscreened. All electrons are taken to have one mean free path λ, which isn't calculated. Correlations that make electrons heavier are left out."], "structure": {"cell": {"a": 4.501, "b": 9.101, "c": 13.721}, "sites": [["Ca", "2a", 0, 0, 0], ["Ca", "4i", 0, 0, 0.2956], ["Mg", "2d", 0.5, 0, 0.5], ["Mg", "4h", 0, 0.2096, 0.5], ["Zn", "8l", 0, 0.2727, 0.1441], ["Zn", "8l", 0, 0.3596, 0.3294]], "relaxed_in": "r²SCAN", "starting_structure": "a calculated one from the Alexandria database"}, "values": {"plasma_frequency_eV": 4.53, "rms_fermi_velocity_1e5_m_per_s": 6.16, "resistivity_times_mean_free_path_1e-16_ohm_m2": 15.7, "lowest_plasma_frequency_eV": 3.95, "highest_plasma_frequency_eV": 5.14, "resistivity_times_mean_free_path_along_best_axis_1e-16_ohm_m2": 12.6, "resistivity_times_mean_free_path_along_worst_axis_1e-16_ohm_m2": 20.5}, "ground_state": {"method": "r²SCAN", "program": "dft", "energy_above_hull_meV_per_atom": 14, "magnetic_order": "none"}, "notes_on_the_results": {"notes": ["The plasma frequency is 5.14 eV along a, 4.42 along b and 3.95 along c, with a root mean square of 4.53. On their own k-mesh, these sums have 0.42 states per eV and atom at the Fermi level.", "The resistivity times λ is 12.6 × 10⁻¹⁶ Ω m² along a, 15.9 along b and 20.5 along c, with a harmonic mean of 15.7."]}, "run_times": {"this_property": ["r²SCAN single point with band energies, 10 runs (14 atoms, 144 k-points): from 11 s (bands at 54 k-points) to 53 s (bands at 1,174 k-points) on 16 vCPUs (AMD EPYC), summing to 5.3 min.", "BoltzTraP2, band interpolation and Boltzmann transport, 5 runs (14 atoms, 10 bands): from 5 s (54 irreducible k-points) to 36 s (2,349 irreducible k-points) on 4 vCPUs (AMD EPYC), summing to 67 s.", "Together these used 89 vCPU-minutes."]}}